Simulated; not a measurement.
{"formula": "AgZnCoF6", "space_group": "Cc", "property": "band gap", "method": {"name": "HSE06, without phonons or spin–orbit coupling", "program": "dft", "known_error": "In our tests on 44 magnetic insulators of 3d metals, HSE06 missed the measured gap, mostly an edge of absorption, by 0.7 eV on average, and was usually too wide."}, "notes": ["Whether the gap is direct is judged in the zone of the magnetic cell, which is twice as large as the crystal's primitive cell and folds its bands.", "HSE06 can hold up moments and open a false gap in a compound that is really a metal, as many with one d electron or a mixed valence are.", "The remaining notes are on the crystal's structure and ground state.", "The crystal's structure is within 0.1 Å of space group P-31c.", "r²SCAN+U can choose the wrong magnetic order, or give one to a crystal that really has none.", "With a U, an order of the d orbitals can distort a crystal far more than it really does."], "structure": {"cell": {"a": 5.291, "b": 9.178, "c": 9.91, "beta": 90.33}, "sites": [["Ag", "4a", 0, 0.0013, 0], ["Zn", "4a", 0.0037, 0.3358, 0.7499], ["Co", "4a", 0.001, 0.332, 0.25], ["F", "4a", 0.1289, 0.4933, 0.1416], ["F", "4a", 0.1734, 0.1866, 0.1451], ["F", "4a", 0.1965, 0.182, 0.6439], ["F", "4a", 0.3068, 0.3172, 0.3548], ["F", "4a", 0.3245, 0.3132, 0.8586], ["F", "4a", 0.3697, 0.0097, 0.8554]], "relaxed_in": "r²SCAN+U (U = 2.3 eV on Co)", "starting_structure": "a calculated one from the Alexandria database"}, "values": {"band_gap_eV": 1.86, "gap_type": "direct", "least_direct_gap_eV": 1.86, "sizes_of_the_largest_moments_within_atomic_spheres_μB": {"Co": 3.2, "F": 0.1}}, "ground_state": {"method": "r²SCAN+U", "program": "dft", "energy_above_hull_meV_per_atom": 34, "band_gap_eV": 0.54, "magnetic_order": "antiferromagnetic"}, "notes_on_the_results": {"notes": ["The remaining notes are on the crystal's structure and ground state.", "The crystal's relaxation began in space group P-31c with 18 atoms in the primitive cell, and didn't keep that symmetry."]}, "run_times": {"this_property": ["HSE06 single point with band energies (36 atoms, 16 k-points, bands at 7 k-points, spin-polarised): 3.5 min on 32 vCPUs (Intel Xeon)."]}}